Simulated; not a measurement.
{"formula": "Zr6RhAu", "space_group": "Pm-3", "property": "relaxed structure and formation energy", "method": {"name": "r²SCAN", "program": "our DFT code", "known_error": "On alloys and other crystals with few anions or none in our tests, it missed measured formation enthalpies by 0.05 eV per atom and volumes by 1.5% on average. Its competing phases and elements may have used any of our builds. Put on one zero, their energies agreed within 0.13 meV per atom in nine of ten, but about one magnetic run in fifty ended in another state."}, "notes": ["A learned potential took the relaxation's first steps, and DFT finished it. No distortion of lower symmetry was looked for, except any that an order of spins or orbitals brings, so the crystal may be unstable against one.", "The values with spin–orbit coupling rest on a further run, with no atom moved. All the others leave it out. In our tests on six compounds, our DFT code and VASP differed by 0.01 eV per atom on average in the coupling's effect on the formation energy.", "The hull is built from a list of measured and predicted phases of these elements, in the same method. Most of those were relaxed by a learned potential and then loosely by DFT, which in a few left the potential's cell as it was.", "In our tests the cohesive energies of 22 transition metals missed by 0.4 eV per atom on average, and a compound carries its elements' errors in proportion.", "The states at the Fermi level are averaged over about 0.1 eV.", "The formation energy is relative to ω-Zr (lower in r²SCAN than its usual form), fcc Rh and fcc Au.", "Our list of phases has no other structure of this formula, so none was compared."], "caution": "Some of these results are doubtful; see the notes after them.", "structure": {"cell": {"a": 5.467}, "sites": [["Zr", "6f", 0.2472, 0, 0.5], ["Rh", "1a", 0, 0, 0], ["Au", "1b", 0.5, 0.5, 0.5]], "relaxed_in": "r²SCAN", "before_relaxation": {"source": "a calculated one from the Alexandria database", "space_group": "Pm-3", "cell": {"a": 5.489}, "sites": [["Zr", "6f", 0.2477, 0, 0.5], ["Rh", "1a", 0, 0, 0], ["Au", "1b", 0.5, 0.5, 0.5]]}}, "values": {"formation_energy_eV_per_atom": -0.344, "energy_above_hull_meV_per_atom": 66, "cohesive_energy_eV_per_atom": 5.72, "band_gap_eV": 0.0, "states_at_fermi_level_per_eV_per_atom": 1.26, "unenhanced_sommerfeld_coefficient_mJ_per_K2_per_mol_of_atoms": 2.98, "density_g_per_cm3": 8.61, "volume_Å3_per_atom": 20.43, "magnetic_order": "none", "formation_energy_with_spin_orbit_eV_per_atom": -0.36, "band_gap_with_spin_orbit_eV": 0.0, "states_at_fermi_level_with_spin_orbit_per_eV_per_atom": 1.26, "dimensions_of_bonding": 3, "is_polar": false, "nearest_neighbours_Å": {"Zr–Zr": 2.7, "Zr–Rh": 3.05, "Zr–Au": 3.06}, "neighbours": {"Zr": "10 Zr (1 at 2.70, 1 at 2.76 and 8 at 3.35 Å), 2 Rh at 3.05 Å and 2 Au at 3.06 Å", "Rh": "12 Zr at 3.05 Å [icosahedron]", "Au": "12 Zr at 3.06 Å [icosahedron]"}, "lowest_mixture_of_other_formulas": [{"formula": "Zr3Au", "space_group": "Pm-3n", "share_of_atoms": 0.5, "formation_energy_eV_per_atom": -0.375, "structure_is_from": "the Materials Project"}, {"formula": "Zr7Rh3", "space_group": "P6_3mc", "share_of_atoms": 0.417, "formation_energy_eV_per_atom": -0.532, "structure_is_from": "Alexandria"}, {"formula": "Zr", "share_of_atoms": 0.083}], "energy_above_that_mixture_meV_per_atom": 66}, "notes_on_the_results": {"notes": ["In a separate calculation of its elastic constants at 0 K, a strain lowered the structure's energy, so it came out mechanically unstable. These values are for it undistorted.", "No lower state came from starting with parallel or opposed spins."]}, "run_times": {"relaxation_and_ground_state": ["The learned potential PET-MAD, first guess at the structure, which DFT may not use (8 atoms): 11 s on 4 vCPUs (Intel Xeon).", "Our DFT code, r²SCAN single point, 13 runs (8 atoms): from 7 s (256 k-points, light settings) to 21 s (250 k-points, spin-polarised, light settings) on 4 vCPUs, summing to 3.0 min.", "Our DFT code, r²SCAN single point, 4 runs (16 atoms, spin-polarised, light settings): from 11 s (5×5×5 k-mesh) to 31 s (128 k-points) on 16 vCPUs, summing to 77 s.", "Our DFT code, r²SCAN relaxation (8 atoms, 250 k-points, 4 steps): 10 s on 4 vCPUs (AMD EPYC).", "Our DFT code, r²SCAN single point with band energies (8 atoms, 250 k-points, bands at 98 k-points): 15 s on 4 vCPUs (Intel Xeon).", "Our DFT code, r²SCAN single point with density of states (8 atoms, 108 k-points, 864-point k-mesh for the density of states): 13 s on 4 vCPUs (Intel Xeon).", "Our DFT code, r²SCAN+SOC single point with density of states (8 atoms, 108 k-points, 864-point k-mesh for the density of states): 11 s on 16 vCPUs (AMD EPYC).", "Together these used 39 vCPU-minutes."]}}